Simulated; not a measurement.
{"formula": "Ni5InGa2", "space_group": "I4/mmm", "property": "plasma frequency and Fermi velocity", "method": {"name": "r²SCAN", "program": "The DFT code and BoltzTraP2 26.3.1", "known_error": "In our tests on 28 metals, its plasma frequencies missed the measured ones by 13% in the median and were mostly too high, most of all in the magnets Fe and FeSn, at 1.7 and 2.6 times the measured."}, "notes": ["BoltzTraP2 interpolated the bands from 210 irreducible k-points. The sums over the Fermi surface are at 300 K, without spin–orbit coupling. The plasma frequency is Drude's, unscreened. All electrons are taken to have one mean free path λ, which isn't calculated. Correlations that make electrons heavier are left out."], "structure": {"cell": {"a": 3.832, "c": 13.371}, "sites": [["Ni", "2a", 0, 0, 0], ["Ni", "8g", 0, 0.5, 0.1351], ["In", "2b", 0, 0, 0.5], ["Ga", "4e", 0, 0, 0.2462]], "relaxed_in": "r²SCAN", "starting_structure": "a calculated one from the Alexandria database"}, "values": {"plasma_frequency_eV": 4.97, "rms_fermi_velocity_1e5_m_per_s": 4.6, "resistivity_times_mean_free_path_1e-16_ohm_m2": 9.84, "lowest_plasma_frequency_eV": 4.56, "highest_plasma_frequency_eV": 5.71, "resistivity_times_mean_free_path_along_best_axis_1e-16_ohm_m2": 8.06, "resistivity_times_mean_free_path_along_worst_axis_1e-16_ohm_m2": 11.1}, "ground_state": {"method": "r²SCAN", "program": "dft", "energy_above_hull_meV_per_atom": 80, "magnetic_order": "none"}, "notes_on_the_results": {"notes": ["The plasma frequency is 4.56 eV in the ab plane and 5.71 along c, with a root mean square of 4.97. On their own k-mesh, these sums have 0.55 states per eV and atom at the Fermi level.", "The resistivity times λ is 11.1 × 10⁻¹⁶ Ω m² in the ab plane and 8.06 along c, with a harmonic mean of 9.84."]}, "run_times": {"this_property": ["r²SCAN single point with band energies, 2 runs (8 atoms, 400 k-points): 10 s (bands at 87 k-points) and 16 s (bands at 210 k-points) on 4 vCPUs (AMD EPYC).", "r²SCAN single point with band energies (8 atoms, 400 k-points, bands at 320 k-points): 7 s on 16 vCPUs (AMD EPYC).", "BoltzTraP2, band interpolation and Boltzmann transport, 2 runs (8 atoms, 7 bands): 8 s (87 irreducible k-points) and 8 s (210 irreducible k-points) on 4 vCPUs (AMD EPYC).", "Together these used 4.7 vCPU-minutes."]}}